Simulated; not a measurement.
{"formula": "Fe3Pd13", "space_group": "Amm2", "property": "orbital make-up of the electronic states", "method": {"name": "r²SCAN, with Löwdin's projections of the states", "program": "our DFT code", "known_error": "In our tests on 61 crystals, our DFT code and VASP agreed within 0.05 eV on a centre and 1 point on a share nine times in ten, but another choice of orbitals often changes a share by 10 to 60% of itself, and typically moves a centre by 0.1 eV, or by 0.3 for an early metal's d and 0.7 for a metal's p."}, "notes": ["Our DFT code projects the states on free atoms' orbitals, made orthogonal by Löwdin's method, and our own script averages over energy, so counts and shares are approximate.", "A shell's centre is the mean energy of the middle 80% of its filled states, over all its element's atoms, and its marks are the means around their 10% and 90% points. Its count includes its share of the bonds, so a formally empty shell has one too.", "Energies are from the Fermi level, and states are counted down to −12 eV. A shell may have gaps between its marks, so its centre is a mean and needn't be a level. Weight in a distant band can pull a mark far out, and the centre too.", "Densities of states are of both spins, and are converged to about 5%, except beside narrow peaks and in dips. Those at the Fermi level are averaged over about 0.1 eV, so beside a steep edge they take in its tail.", "The rest of the states lies in shells that aren't named, such as most elements' outer s, or in no orbital, as between the atoms. Most metals' empty p shells aren't projected on, so their neighbours' counts and shares take in part of that weight.", "The remaining notes are on the crystal's structure and ground state.", "r²SCAN puts the magnetic metals Cr, Fe and Co too low in energy beside many of their compounds, so one that has been made can seem unstable, most of all where that element is among its competing phases.", "r²SCAN can give a metal moments that are too large, or that the real one lacks, and can choose the wrong order."], "structure": {"cell": {"a": 7.696, "b": 7.646, "c": 7.918}, "sites": [["Fe", "2a", 0, 0, 0], ["Fe", "4c", 0.2609, 0, 0.2768], ["Pd", "2a", 0, 0, 0.5184], ["Pd", "2b", 0.5, 0, 0.0245], ["Pd", "2b", 0.5, 0, 0.5183], ["Pd", "4c", 0.2399, 0, 0.7696], ["Pd", "4d", 0, 0.2255, 0.2617], ["Pd", "4e", 0.5, 0.2477, 0.2713], ["Pd", "8f", 0.2445, 0.2418, 0.0205]], "relaxed_in": "r²SCAN", "starting_structure": "a calculated one from the Alexandria database"}, "values": {"filled_shells": {"Fe 3d": {"electrons_per_atom": 6.3, "centre_eV": -4.06, "lower_mark_eV": -5.5, "upper_mark_eV": -1.3}, "Pd 4d": {"electrons_per_atom": 9.3, "centre_eV": -2.82, "lower_mark_eV": -4.9, "upper_mark_eV": -0.8}}, "states_at_the_fermi_level_per_eV_per_atom": 0.61, "mean_states_per_eV_per_atom_in_ranges_from_the_fermi_level": {"−1.5 to 0 eV": 1.34, "−0.3 to 0 eV": 0.65, "0 to 0.3 eV": 0.65, "0 to 1.5 eV": 0.76}, "shares_at_the_fermi_level_percent": {"Pd 4d": 64, "Fe 3d": 19, "the rest": 17}, "states_at_the_fermi_level_per_eV_per_atom_of_its_element": {"Fe 3d": 0.61, "Pd 4d": 0.48}}, "ground_state": {"method": "r²SCAN", "program": "our DFT code", "energy_above_hull_meV_per_atom": 17, "magnetic_order": "ferromagnetic"}, "notes_on_the_results": {"notes": ["Within 1.5 eV of the Fermi level the density of states, per eV and atom and averaged over about 0.1 eV, is highest (1.79) at the lower end of that range. Within 1.5 eV of the Fermi level it is lowest (0.33) at the upper end of that range."]}, "run_times": {"this_property": ["Our DFT code, r²SCAN single point with density of states (16 atoms, 245 k-points, 1,296-point k-mesh for the density of states, spin-polarised): 4.6 min on 16 vCPUs (AMD EPYC)."]}}